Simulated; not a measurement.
{"formula": "CeI2F", "space_group": "P6_3/mmc", "property": "effective masses", "method": {"name": "r²SCAN+rVV10 without spin–orbit coupling or phonons, as the bare bands' conductivity masses, averaged over each edge's carriers at 300 K", "program": "The DFT code and BoltzTraP2 26.3.1"}, "notes": ["A carrier's mass is the harmonic mean over directions.", "The distance to the next band is the least at one k-point, among the states within 0.1 eV of the edge.", "The masses are averaged over magnetic domains.", "Spin–orbit coupling on its heavy atoms can change the masses markedly.", "The moments are held in their order, which a real crystal may have lost at 300 K. Another order, even of nearly the same energy, can halve or double a heavy mass.", "Values are capped at 50 mₑ. A heavier mass is only rough, and the interpolation's noise can make it far too light.", "The remaining notes are on the crystal's structure and ground state.", "r²SCAN leaves the 4f electron of trivalent Ce at the Fermi level, which can make an insulator a metal. A partly filled 4f shell has several states in r²SCAN, and a calculation can end in one that is up to 0.1 eV per atom above the lowest.", "r²SCAN+rVV10 can choose the wrong magnetic order, or give one to a crystal that really has none."], "caution": "Some of these results are doubtful; see the notes after them.", "structure": {"cell": {"a": 4.241, "c": 15.665}, "sites": [["Ce", "2b", 0, 0, 0.25], ["I", "4f", "1/3", "2/3", 0.6088], ["F", "2c", "1/3", "2/3", 0.25]], "relaxed_in": "r²SCAN+rVV10", "starting_structure": "a calculated one, made by putting other elements into a structure from the Materials Project or the Crystallography Open Database and relaxing it with the learned potential PET-OMat"}, "values": {"electron_mass_mₑ": 41, "electron_masses_by_direction_mₑ": {"in the ab plane": 29, "along c": "over 50"}, "electron_density_of_states_mass_mₑ": 19, "effective_density_of_conduction_states_at_300_K_per_cm3": 2.1e+21, "distance_to_the_next_conduction_band_of_its_spin_eV": 0.0, "hole_mass_mₑ": "over 50", "hole_masses_by_direction_mₑ": {"in the ab plane": "over 50", "along c": "over 50"}, "hole_density_of_states_mass_mₑ": 27, "effective_density_of_valence_states_at_300_K_per_cm3": 3.5e+21, "distance_to_the_next_valence_band_of_its_spin_eV": 0.0}, "ground_state": {"method": "r²SCAN+rVV10", "program": "dft", "energy_above_hull_meV_per_atom": 0, "magnetic_order": "antiferromagnetic", "kind_of_order_is_decided_in_this_method": false}, "notes_on_the_results": {"notes": ["Electrons: 28.8 mₑ in the ab plane and 270 along c, with a harmonic mean of 41.0. Their density-of-states mass, with all bands and valleys, is 18.9 mₑ. Two bands of one spin meet at the edge, to within 5 meV.", "Holes: 110 mₑ in the ab plane and 2300 along c, with a harmonic mean of 170. Their density-of-states mass, with all bands and valleys, is 26.7 mₑ. Two bands of one spin meet at the edge, to within 5 meV.", "The gap of these bands, 0.93 eV, is well under HSE06's, 3.57, so their edges may be other states than the real ones, or have other shapes.", "The conduction band may be cerium's 4f, which r²SCAN misplaces.", "The magnetic cell is twice as large as the crystal's primitive cell. That folds the bands, so the next band can be the same one, brought from another wavevector.", "The remaining notes are on the crystal's structure and ground state.", "The magnetic order is undecided, since the states that were compared may fill their orbitals differently.", "In its magnetic order, a distortion shifts atoms by up to 0.04 Å, which is averaged out in the structure that is given.", "Beside the open 4f shell of trivalent Ce, the gap in r²SCAN+rVV10 usually opens at the 4f levels, and one of this size was typically a third of HSE06's in our tests."], "on_the_method": {"known_error": "We have no test on magnets or on bands as narrow as its electrons' and holes', whose masses depend strongly on the functional, and whose real carriers often hop as small polarons."}}, "run_times": {"this_property": ["r²SCAN+rVV10 single point with band energies, 5 runs (16 atoms, 80 k-points, spin-polarised): from 51 s (bands at 32 k-points) to 4.3 min (bands at 320 k-points) on 16 vCPUs (Intel Xeon), summing to 11 min.", "BoltzTraP2, band interpolation and Boltzmann transport (16 atoms, 16 bands, 36 irreducible k-points): 5 s on 4 vCPUs (Intel Xeon).", "Together these used 2.8 vCPU-hours."]}}